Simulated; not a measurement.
{"material": "Mo₀.₅W₀.₅S₂ on WSe₂", "family": "stacked monolayers of transition-metal dichalcogenides", "design": {"first": "WSe2", "second": "Mo0.5W0.5S2"}, "what": "The band offsets of one monolayer on another. The barrier for an electron is the second sheet's conduction edge less the first's, and for a hole the first's valence edge less the second's. Where a sheet's two faces are of different elements, the one named last faces the other sheet. A polar sheet's free structure may be given either way up. No sheet's stability was tested. Structures are Cartesian, in Å.", "method": "Each free sheet is relaxed in r²SCAN+rVV10 within its structure type, after a rough relaxation in PBEsol. Its band edges against the vacuum are HSE06's, with r²SCAN's shift by spin–orbit coupling. A slightly strained common cell, relaxed in r²SCAN+rVV10, adds the dipole that joining makes. It stands for a twisted or incommensurate stack, on which the spacing and binding depend. The sheets' mixing of states and screening of each other are left out, as are excitons, and an alloy is one ordered cell. All is in VASP, without spin polarisation.", "check_against_measurements": {"summary": "Five measured barriers for electrons, all between dichalcogenides of Mo, W or Pt, were missed by 0.07 eV on average, and the difference between two that share a sheet by 0.13 eV, against 0.29 for predicting no change. Three are differences of excitons' energies that neglect their binding, so are probably too small (Baranowski 2017, Catanzaro 2023, Zhao 2024), one is converted from a valence offset (Li 2021, with Goryca 2019's gaps), and the only one from tunnelling spectra was missed by 0.26 eV (Zhang 2025). No polar sheet, no sheet of Zr, Hf or Pd, and no gap or binding energy was checked.", "properties": {"barrier for electrons": {"bar": "missed, with only five measured junctions and four independent changes, where it asks for six of each (their error in a change was 0.13 eV, against 0.29 for predicting none)", "least_change_taken_as_resolved": "0.3 eV"}}, "failed": {"barrier for holes": "an error in a change of 1.12 eV, against a bar of 0.35 and 1.07 for predicting no change, mostly through three doubtful measurements among nine"}}, "first": {"name": "WSe2", "formula": "WSe2", "structure_type": "trigonal prisms, like MoS₂", "edges_against_the_facing_vacuum_eV": {"r2SCAN": {"valence": -5.308, "conduction": -3.622}, "HSE06": {"valence": -5.493, "conduction": -3.472}, "HSE06_with_spin_orbit_shift": {"valence": -5.248, "conduction": -3.527}}, "edges_in_this_cell's_zone": ["K", "K"], "gap_eV": 1.72, "least_direct_gap_eV": 1.72, "vacuum_rise_from_far_to_facing_side_eV": -0.0, "before_relaxing": {"symbols": ["Se", "W", "Se"], "cell": [[3.3667, 0.0, 0.0], [-1.68335, 2.915648, 0.0], [0.0, 0.0, 17.362545]], "positions": [[-0.0, 1.943765, 7.0], [0.0, 0.0, 8.681272], [-0.0, 1.943765, 10.362545]]}, "relaxed": {"symbols": ["Se", "W", "Se"], "cell": [[3.304491, 0.0, 0.0], [-1.652245, 2.861773, 0.0], [0.0, 0.0, 17.333978]], "positions": [[-0.0, 1.907849, 7.0], [-0.0, 0.0, 8.666989], [-0.0, 1.907849, 10.333978]]}}, "second": {"name": "Mo0.5W0.5S2", "formula": "MoWS4", "structure_type": "trigonal prisms, with the metals ordered in a 2×2 cell", "edges_against_the_facing_vacuum_eV": {"r2SCAN": {"valence": -6.015, "conduction": -4.175}, "HSE06": {"valence": -6.237, "conduction": -4.026}, "HSE06_with_spin_orbit_shift": {"valence": -6.098, "conduction": -4.047}}, "edges_in_this_cell's_zone": ["K", "K"], "gap_eV": 2.051, "least_direct_gap_eV": 2.051, "vacuum_rise_from_far_to_facing_side_eV": 0.0, "before_relaxing": {"symbols": ["S", "Mo", "S", "S", "Mo", "S", "S", "W", "S", "S", "W", "S"], "cell": [[6.3142, 0.0, 0.0], [-3.1571, 5.468258, 0.0], [0.0, 0.0, 17.153204]], "positions": [[-0.0, 1.822753, 7.0], [0.0, 0.0, 8.576602], [-0.0, 1.822753, 10.153204], [-1.57855, 4.556881, 7.0], [-1.57855, 2.734129, 8.576602], [-1.57855, 4.556881, 10.153204], [3.1571, 1.822753, 7.0], [3.1571, 0.0, 8.576602], [3.1571, 1.822753, 10.153204], [1.57855, 4.556881, 7.0], [1.57855, 2.734129, 8.576602], [1.57855, 4.556881, 10.153204]]}, "relaxed": {"symbols": ["S", "Mo", "S", "S", "Mo", "S", "S", "W", "S", "S", "W", "S"], "cell": [[6.349885, 0.000298, 0.0], [-3.174685, 5.498715, 0.0], [0.0, 0.0, 17.119215]], "positions": [[0.002468, 1.83433, 7.0], [0.004849, 0.0028, 8.559608], [0.002468, 1.83433, 10.119215], [-1.584874, 4.583688, 7.0], [-1.582493, 2.752157, 8.559608], [-1.584874, 4.583688, 10.119215], [3.172849, 1.831845, 7.001734], [-0.004997, 5.49583, 8.559608], [3.172849, 1.831845, 10.117481], [1.585507, 4.581203, 7.001734], [1.582345, 2.746472, 8.559608], [1.585507, 4.581203, 10.117481]]}}, "alignment": "type II, with electrons in Mo₀.₅W₀.₅S₂ and holes in WSe₂, 1.24 eV apart", "barriers_from_first_into_second_eV": {"electron": -0.481, "hole": 0.811}, "stack": {"principal_strains": [[0.0085, 0.0084], [-0.0082, -0.0082]], "spacing_A": 3.496, "rigid_binding_meV_per_A2": 17.71, "rise_of_second_sheet_by_the_dipole_eV": 0.039, "before_relaxing": {"symbols": ["Se", "W", "Se", "Se", "W", "Se", "Se", "W", "Se", "Se", "W", "Se", "Se", "W", "Se", "Se", "W", "Se", "Se", "W", "Se", "Se", "W", "Se", "Se", "W", "Se", "Se", "W", "Se", "Se", "W", "Se", "Se", "W", "Se", "Se", "W", "Se", "Se", "W", "Se", "Se", "W", "Se", "Se", "W", "Se", "Se", "W", "Se", "Se", "W", "Se", "Se", "W", "Se", "Se", "W", "Se", "Se", "W", "Se", "Se", "W", "Se", "Se", "W", "Se", "Se", "W", "Se", "Se", "W", "Se", "S", "Mo", "S", "S", "Mo", "S", "S", "W", "S", "S", "W", "S", "S", "Mo", "S", "S", "Mo", "S", "S", "W", "S", "S", "W", "S", "S", "Mo", "S", "S", "Mo", "S", "S", "W", "S", "S", "W", "S", "S", "Mo", "S", "S", "Mo", "S", "S", "W", "S", "S", "W", "S", "S", "Mo", "S", "S", "Mo", "S", "S", "W", "S", "S", "W", "S", "S", "Mo", "S", "S", "Mo", "S", "S", "W", "S", "S", "W", "S", "S", "Mo", "S", "S", "Mo", "S", "S", "W", "S", "S", "W", "S"], "cell": [[16.662111, 0.0, 0.0], [-8.33076, 14.429074, 0.0], [0.0, 0.0, 23.792193]], "positions": [[3.9e-05, 1.923877, 7.0], [0.0, 0.0, 8.666989], [3.9e-05, 1.923877, 10.333978], [-1.666113, 4.809692, 7.0], [-1.666152, 2.885815, 8.666989], [-1.666113, 4.809692, 10.333978], [-3.332265, 7.695506, 7.0], [-3.332304, 5.771629, 8.666989], [-3.332265, 7.695506, 10.333978], [-4.998417, 10.581321, 7.0], [-4.998456, 8.657444, 8.666989], [-4.998417, 10.581321, 10.333978], [-6.664569, 13.467136, 7.0], [-6.664608, 11.543259, 8.666989], [-6.664569, 13.467136, 10.333978], [3.332461, 1.923877, 7.0], [3.332422, 0.0, 8.666989], [3.332461, 1.923877, 10.333978], [1.666309, 4.809692, 7.0], [1.66627, 2.885815, 8.666989], [1.666309, 4.809692, 10.333978], [0.000157, 7.695506, 7.0], [0.000118, 5.771629, 8.666989], [0.000157, 7.695506, 10.333978], [-1.665994, 10.581321, 7.0], [-1.666034, 8.657444, 8.666989], [-1.665994, 10.581321, 10.333978], [-3.332146, 13.467136, 7.0], [-3.332185, 11.543259, 8.666989], [-3.332146, 13.467136, 10.333978], [6.664884, 1.923877, 7.0], [6.664844, 0.0, 8.666989], [6.664884, 1.923877, 10.333978], [4.998732, 4.809692, 7.0], [4.998693, 2.885815, 8.666989], [4.998732, 4.809692, 10.333978], [3.33258, 7.695506, 7.0], [3.332541, 5.771629, 8.666989], [3.33258, 7.695506, 10.333978], [1.666428, 10.581321, 7.0], [1.666389, 8.657444, 8.666989], [1.666428, 10.581321, 10.333978], [0.000276, 13.467136, 7.0], [0.000237, 11.543259, 8.666989], [0.000276, 13.467136, 10.333978], [9.997306, 1.923877, 7.0], [9.997267, 0.0, 8.666989], [9.997306, 1.923877, 10.333978], [8.331154, 4.809692, 7.0], [8.331115, 2.885815, 8.666989], [8.331154, 4.809692, 10.333978], [6.665002, 7.695506, 7.0], [6.664963, 5.771629, 8.666989], [6.665002, 7.695506, 10.333978], [4.99885, 10.581321, 7.0], [4.998811, 8.657444, 8.666989], [4.99885, 10.581321, 10.333978], [3.332698, 13.467136, 7.0], [3.332659, 11.543259, 8.666989], [3.332698, 13.467136, 10.333978], [13.329728, 1.923877, 7.0], [13.329689, 0.0, 8.666989], [13.329728, 1.923877, 10.333978], [11.663576, 4.809692, 7.0], [11.663537, 2.885815, 8.666989], [11.663576, 4.809692, 10.333978], [9.997424, 7.695506, 7.0], [9.997385, 5.771629, 8.666989], [9.997424, 7.695506, 10.333978], [8.331272, 10.581321, 7.0], [8.331233, 8.657444, 8.666989], [8.331272, 10.581321, 10.333978], [6.66512, 13.467136, 7.0], [6.665081, 11.543259, 8.666989], [6.66512, 13.467136, 10.333978], [9.233586, 6.696923, 16.792193], [9.825922, 8.414135, 15.232585], [9.233586, 6.696923, 13.672978], [9.828597, 3.604978, 16.792193], [10.420934, 5.322191, 15.232585], [9.828597, 3.604978, 13.672978], [6.26336, 7.728558, 16.790459], [8.051953, 3.263082, 15.232585], [6.26336, 7.728558, 13.674712], [6.858371, 4.636614, 16.790459], [7.456941, 6.355026, 15.232585], [6.858371, 4.636614, 13.674712], [10.42361, 0.513034, 16.792193], [11.015946, 2.230246, 15.232585], [10.42361, 0.513034, 13.672978], [2.687862, 11.850163, 16.792193], [3.280198, 13.567376, 15.232585], [2.687862, 11.850163, 13.672978], [7.453384, 1.54467, 16.790459], [0.911217, 11.508267, 15.232585], [7.453384, 1.54467, 13.674712], [-0.282364, 12.881799, 16.790459], [8.646965, 0.171138, 15.232585], [-0.282364, 12.881799, 13.674712], [3.282874, 8.758219, 16.792193], [3.875211, 10.475431, 15.232585], [3.282874, 8.758219, 13.672978], [3.877886, 5.666274, 16.792193], [4.470222, 7.383488, 15.232585], [3.877886, 5.666274, 13.672978], [0.312648, 9.789854, 16.790459], [2.101241, 5.324378, 15.232585], [0.312648, 9.789854, 13.674712], [0.90766, 6.69791, 16.790459], [1.50623, 8.416323, 15.232585], [0.90766, 6.69791, 13.674712], [4.472898, 2.57433, 16.792193], [5.065235, 4.291543, 15.232585], [4.472898, 2.57433, 13.672978], [-3.26285, 13.911459, 16.792193], [5.660246, 1.199599, 15.232585], [-3.26285, 13.911459, 13.672978], [1.502672, 3.605966, 16.790459], [-5.039495, 13.569563, 15.232585], [1.502672, 3.605966, 13.674712], [2.097684, 0.514021, 16.790459], [2.696254, 2.232434, 15.232585], [2.097684, 0.514021, 13.674712], [-2.667837, 10.819515, 16.792193], [-2.075501, 12.536728, 15.232585], [-2.667837, 10.819515, 13.672978], [-2.072826, 7.72757, 16.792193], [-1.480489, 9.444784, 15.232585], [-2.072826, 7.72757, 13.672978], [-5.638064, 11.851151, 16.790459], [-3.849471, 7.385674, 15.232585], [-5.638064, 11.851151, 13.674712], [11.619059, 8.759206, 16.790459], [-4.444482, 10.477619, 15.232585], [11.619059, 8.759206, 13.674712], [-1.477813, 4.635626, 16.792193], [-0.885477, 6.352839, 15.232585], [-1.477813, 4.635626, 13.672978], [15.779309, 1.543682, 16.792193], [-0.290465, 3.260895, 15.232585], [15.779309, 1.543682, 13.672978], [12.214072, 5.667262, 16.790459], [14.002664, 1.201786, 15.232585], [12.214072, 5.667262, 13.674712], [12.809083, 2.575317, 16.790459], [13.407653, 4.29373, 15.232585], [12.809083, 2.575317, 13.674712], [8.043562, 12.880811, 16.792193], [8.635898, 14.598024, 15.232585], [8.043562, 12.880811, 13.672978], [8.638573, 9.788867, 16.792193], [9.23091, 11.50608, 15.232585], [8.638573, 9.788867, 13.672978], [5.073336, 13.912447, 16.790459], [6.861929, 9.44697, 15.232585], [5.073336, 13.912447, 13.674712], [5.668347, 10.820502, 16.790459], [6.266917, 12.538915, 15.232585], [5.668347, 10.820502, 13.674712]]}, "relaxed": {"symbols": ["Se", "W", "Se", "Se", "W", "Se", "Se", "W", "Se", "Se", "W", "Se", "Se", "W", "Se", "Se", "W", "Se", "Se", "W", "Se", "Se", "W", "Se", "Se", "W", "Se", "Se", "W", "Se", "Se", "W", "Se", "Se", "W", "Se", "Se", "W", "Se", "Se", "W", "Se", "Se", "W", "Se", "Se", "W", "Se", "Se", "W", "Se", "Se", "W", "Se", "Se", "W", "Se", "Se", "W", "Se", "Se", "W", "Se", "Se", "W", "Se", "Se", "W", "Se", "Se", "W", "Se", "Se", "W", "Se", "S", "Mo", "S", "S", "Mo", "S", "S", "W", "S", "S", "W", "S", "S", "Mo", "S", "S", "Mo", "S", "S", "W", "S", "S", "W", "S", "S", "Mo", "S", "S", "Mo", "S", "S", "W", "S", "S", "W", "S", "S", "Mo", "S", "S", "Mo", "S", "S", "W", "S", "S", "W", "S", "S", "Mo", "S", "S", "Mo", "S", "S", "W", "S", "S", "W", "S", "S", "Mo", "S", "S", "Mo", "S", "S", "W", "S", "S", "W", "S", "S", "Mo", "S", "S", "Mo", "S", "S", "W", "S", "S", "W", "S"], "cell": [[16.662111, 0.0, 0.0], [-8.33076, 14.429074, 0.0], [0.0, 0.0, 23.951128]], "positions": [[-7.9e-05, 1.92385, 7.00032], [0.000109, -0.000149, 8.659771], [0.002934, 1.925602, 10.316549], [-1.666135, 4.809688, 7.0], [-1.665732, 2.88545, 8.65833], [-1.667476, 4.810862, 10.312413], [-3.332206, 7.695401, 7.00044], [13.328759, 5.771805, 8.658414], [-3.334955, 7.69574, 10.31869], [-4.998428, 10.581487, 7.000466], [11.663582, 8.657608, 8.658526], [-4.997341, 10.579614, 10.319135], [-6.664632, 13.467207, 7.000536], [9.997862, 11.543495, 8.65931], [-6.664664, 13.466026, 10.319022], [3.332349, 1.92376, 7.000461], [3.331696, -0.000122, 8.659055], [3.331154, 1.924053, 10.318781], [1.666171, 4.809807, 7.000423], [1.666524, 2.886424, 8.658762], [1.667374, 4.811564, 10.318344], [0.000197, 7.695541, 7.000494], [0.000413, 5.772405, 8.658804], [-0.001396, 7.69657, 10.318517], [-1.665918, 10.581332, 7.000349], [-1.66627, 8.657168, 8.659236], [-1.663933, 10.580742, 10.317022], [-3.332144, 13.467194, 7.000076], [-3.3319, 11.542245, 8.658447], [-3.332505, 13.464388, 10.313339], [6.664954, 1.923806, 7.000277], [6.664678, 0.000356, 8.658307], [6.661436, 1.925325, 10.31603], [4.998846, 4.809732, 7.000449], [4.997909, 2.885835, 8.658619], [4.998921, 4.808356, 10.319134], [3.332569, 7.695677, 7.000393], [3.332947, 5.771248, 8.658671], [3.332927, 7.692154, 10.317365], [1.66628, 10.581252, 7.000544], [1.666266, 8.657392, 8.659815], [1.667384, 10.581816, 10.319044], [0.000122, 13.467163, 7.000167], [0.000737, 11.543315, 8.659061], [0.002088, 13.470102, 10.31461], [9.997268, 1.924061, 7.000511], [9.997901, 0.000637, 8.658596], [9.997167, 1.92357, 10.318915], [8.331144, 4.809659, 7.000553], [8.331065, 2.88607, 8.659648], [8.332073, 4.81032, 10.319098], [6.664972, 7.69554, 7.000053], [6.665305, 5.770874, 8.658947], [6.667376, 7.69541, 10.313072], [4.998841, 10.58123, 7.000186], [4.998451, 8.656987, 8.658447], [4.995669, 10.580669, 10.314952], [3.332644, 13.467136, 7.000473], [3.3319, 11.543566, 8.658753], [3.332656, 13.467665, 10.319965], [13.329784, 1.924008, 7.000257], [13.329697, -0.000684, 8.658638], [13.331546, 1.920922, 10.315942], [11.66349, 4.809677, 7.000353], [11.663515, 2.88528, 8.659095], [11.662491, 4.807526, 10.316884], [9.997232, 7.695479, 7.000413], [9.997199, 5.771831, 8.659494], [9.999063, 7.697767, 10.318429], [8.331218, 10.581399, 7.00028], [8.331895, 8.658091, 8.658407], [8.330093, 10.583853, 10.315963], [6.665249, 13.467073, 7.000504], [6.66447, 11.54366, 8.658812], [6.663717, 13.467604, 10.318969], [9.234456, 6.696528, 16.949722], [9.826748, 8.413026, 15.381274], [9.233385, 6.695728, 13.811596], [9.829704, 3.605475, 16.949968], [10.42154, 5.322133, 15.380428], [9.830411, 3.606039, 13.80948], [6.262202, 7.7283, 16.948842], [8.052011, 3.263148, 15.380117], [6.25942, 7.728695, 13.819927], [6.857652, 4.636263, 16.948467], [7.456675, 6.354135, 15.381362], [6.855484, 4.636636, 13.811744], [10.424403, 0.513186, 16.949497], [11.015392, 2.230402, 15.380812], [10.424292, 0.511424, 13.810072], [2.688494, 11.850252, 16.950318], [3.280536, 13.567131, 15.380692], [2.68957, 11.850938, 13.809536], [7.452818, 1.544429, 16.948705], [0.91124, 11.507498, 15.38065], [7.455262, 1.542069, 13.815167], [-0.283598, 12.881535, 16.949124], [8.647283, 0.17002, 15.381385], [-0.28436, 12.878717, 13.816526], [3.283756, 8.758215, 16.950531], [3.875869, 10.476052, 15.381122], [3.28451, 8.760403, 13.812282], [3.878488, 5.666496, 16.950227], [4.469162, 7.3836, 15.381824], [3.877632, 5.666597, 13.809391], [0.312137, 9.790211, 16.94801], [2.100877, 5.323762, 15.380531], [0.310636, 9.789753, 13.812428], [0.906381, 6.697454, 16.947913], [1.505821, 8.416317, 15.380001], [0.90805, 6.695668, 13.813005], [4.473919, 2.57497, 16.949327], [5.065443, 4.292488, 15.380835], [4.475675, 2.576405, 13.811306], [-3.262041, 13.911338, 16.950286], [5.661324, 1.20051, 15.382131], [-3.261522, 13.914095, 13.818032], [1.501967, 3.605928, 16.948655], [-5.040034, 13.569515, 15.381081], [1.502892, 3.603685, 13.812539], [2.096655, 0.513601, 16.948099], [2.696353, 2.232168, 15.380804], [2.097337, 0.51559, 13.812326], [-2.666643, 10.820012, 16.950215], [-2.075675, 12.536598, 15.382587], [-2.670223, 10.820878, 13.812514], [-2.071743, 7.727868, 16.949618], [-1.48029, 9.445339, 15.380632], [-2.07122, 7.728493, 13.811477], [-5.6391, 11.85084, 16.948499], [-3.849089, 7.386103, 15.380724], [-5.639464, 11.851606, 13.812], [-5.043734, 8.758849, 16.948215], [-4.445658, 10.477328, 15.380606], [-5.043317, 8.75803, 13.810037], [-1.477174, 4.635842, 16.951128], [-0.884605, 6.353076, 15.381569], [-1.475737, 4.634754, 13.817884], [-0.88174, 1.543543, 16.9506], [-0.289971, 3.259843, 15.381994], [-0.884827, 1.542337, 13.813126], [12.212853, 5.667095, 16.948815], [14.001432, 1.201922, 15.381118], [12.215581, 5.669861, 13.813607], [12.808385, 2.575845, 16.94846], [13.406946, 4.294292, 15.382149], [12.806086, 2.577475, 13.81634], [8.044361, 12.881036, 16.950262], [0.304725, 0.168588, 15.380207], [8.045564, 12.879902, 13.80982], [8.63947, 9.789441, 16.949661], [9.231269, 11.506216, 15.380709], [8.641037, 9.785931, 13.814766], [5.072172, 13.911997, 16.947785], [6.861807, 9.446823, 15.382756], [5.071396, 13.912929, 13.811532], [5.66779, 10.820678, 16.949074], [6.267253, 12.539872, 15.380779], [5.670905, 10.821761, 13.816486]]}}, "run_times": ["r²SCAN+rVV10 relaxation of a free sheet in VASP, on 10×10 k-points (3 atoms): 314 s on 16 vCPUs (Intel Xeon).", "r²SCAN and HSE06 bands of a free sheet in VASP, on 18×18 k-points (3 atoms): 209 s on 16 vCPUs (Intel Xeon).", "r²SCAN bands of a free sheet with spin–orbit coupling in VASP, on 36×36 k-points (3 atoms): 575 s on 16 vCPUs (AMD EPYC).", "r²SCAN+rVV10 relaxation of a free sheet in VASP, on 5×5 k-points (12 atoms): 887 s on 16 vCPUs (AMD EPYC).", "r²SCAN and HSE06 bands of a free sheet in VASP, on 6×6 k-points (12 atoms): 373 s on 60 vCPUs (Intel Xeon).", "r²SCAN bands of a free sheet with spin–orbit coupling in VASP, on 6×6 k-points (12 atoms): 262 s on 60 vCPUs (Intel Xeon).", "r²SCAN+rVV10 search for the stack's spacing in VASP, on 2×2 k-points (159 atoms): 6,510 s on 60 vCPUs (Intel Xeon).", "r²SCAN+rVV10 relaxation of the stack in VASP, on 2×2 k-points (159 atoms): 4,667 s on 60 vCPUs (Intel Xeon).", "r²SCAN+rVV10 energy and dipole of the stack in VASP, on 2×2 k-points (159 atoms): 3,432 s on 60 vCPUs (Intel Xeon).", "r²SCAN+rVV10 energy and dipole of the stack's lower sheet in VASP, on 2×2 k-points (75 atoms): 932 s on 60 vCPUs (Intel Xeon).", "r²SCAN+rVV10 energy and dipole of the stack's upper sheet in VASP, on 2×2 k-points (84 atoms): 1,604 s on 60 vCPUs (Intel Xeon)."]}